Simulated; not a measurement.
{"formula": "Ca5Al2P6", "space_group": "Pbam", "property": "doping limits", "method": {"name": "r²SCAN supercells of the charged native defects, at one k-point, corrected for their size, and set against HSE06's band edges", "program": "VASP 6.6.1, with our DFT code for the band edges and the permittivity, and pydefect 0.10.1 for the correction", "known_error": "Where two crystals' limits differed by 0.75 eV or more, the one with the lower value had reached the higher measured carrier density in 26 of 26 p-type pairs, mostly against three oxides, and 36 of 47 n-type ones, and in wide gaps the limits can be too hopeful by 0.7 eV or more."}, "notes": ["The limits are from vacancies of Ca, Al and P; the vacancy of a whole P₂ group; interstitial Ca, Al and P; the antisites Ca on Al, Ca on P, Al on Ca, Al on P, P on Ca and P on Al. Net charges are in brackets, with any spin. The elements' usual charges are no guide here, so each is taken with its electrons paired at growing charges of both signs, up to one that is too great for it, and beyond 4 only as far as its ions' full charges lead. One that involves only Ca keeps its usual charge, though. Unpaired electrons are tried where one of those states has a level for them. A listed state needn't be the defect's stable one anywhere in the gap, and at a high charge may include carriers that the host traps beside it. A defect that rebuilds its bonds in a way that wasn't calculated may cost less, which would make a limit too hopeful. No group was calculated as an interstitial. The supercell has 78 atoms, and its images lie 11.1 Å apart. There, at one mean-value k-point, away from Γ, VASP relaxed 229 defect structures with PBEsol, and then, with r²SCAN, each defect's best at each charge that it held. A relaxation stops, often at its first step in the second functional, once it is predicted to gain under 4 meV more in the first or 8 meV in the second, and that gain is counted. One that runs out of steps may have up to 50 meV left. The size correction (after Kumagai and Oba) uses a static permittivity of 14.8 to 16.6 by axis.", "A limit is the Fermi level at which the first of these native defects costs nothing, and says nothing of whether a dopant dissolves or is shallow."], "structure": {"cell": {"a": 11.111, "b": 12.765, "c": 4.026}, "sites": [["Ca", "2a", 0, 0, 0], ["Ca", "4g", 0.0891, 0.2536, 0], ["Ca", "4g", 0.1782, 0.5101, 0], ["Al", "4h", 0.1707, 0.7115, 0.5], ["P", "4g", 0.1592, 0.8134, 0], ["P", "4h", 0.0139, 0.4121, 0.5], ["P", "4h", 0.1594, 0.1008, 0.5]], "relaxed_in": "r²SCAN", "starting_structure": "a calculated one from the Alexandria database"}, "values": {"host_band_gap_eV": 1.19, "p_type_limit_above_valence_band_eV": -0.48, "n_type_limit_below_conduction_band_eV": -0.21, "growth_for_these_limits": "the best for each doping"}, "ground_state": {"method": "r²SCAN", "program": "our DFT code", "energy_above_hull_meV_per_atom": 12, "magnetic_order": "none"}, "notes_on_the_results": {"notes": ["Aligned by the mean electrostatic potential, HSE06's valence-band top lies 0.26 eV below r²SCAN's, and its conduction-band bottom 0.13 eV above r²SCAN's, whose gap is 0.81 eV with the supercell's settings. The chemical potentials are bounded by the crystal's competing phases, calculated in our DFT code with r²SCAN at 0 K. Any lower form of its own formula is ignored. These energies put the crystal 12 meV per atom above its competing phases of other formulas, which is within the functional's error, so it is taken as level with them, which narrows the chemical potentials' range or fixes them.", "p-type limit: −0.48 eV, counted from the valence-band top into the gap, and so inside the band. Only with the Fermi level there would interstitial Al (3+) and P on Al (2+) cost nothing. This is with chemical potentials, counted from the elements at 0 K, of −2.21 eV for Ca, −1.34 eV for Al and −0.36 eV for P, in equilibrium with solid CaP from the Materials Project and solid Ca₃Al₂P₄ from the Materials Project.", "In that growth, with the Fermi level at the valence-band top, the formation energies, in the order in which the donors would pin it, are 1.45 eV for interstitial Al (3+), 0.97 eV for P on Al (2+), 1.54 eV for Al on Ca (2+, spin 1/2), 0.84 eV for the P vacancy (+), 2.61 eV for Al on Ca (3+), 2.67 eV for P on Ca (3+), 2.78 eV for interstitial P (3+), 3.88 eV for the P₂ vacancy (4+), 2.01 eV for interstitial Ca (2+), 2.01 eV for P on Ca (2+, spin 1/2), 4.15 eV for Al on P (4+), 2.16 eV for interstitial Al (2+, spin 1/2), 3.31 eV for the P₂ vacancy (3+, spin 1/2), 3.39 eV for Ca on P (3+), 1.14 eV for P on Al (+, spin 1/2), 1.25 eV for Al on Ca (+), 4.12 eV for Al on P (3+, spin 1/2), 2.98 eV for Al on P (2+), 3.29 eV for the P₂ vacancy (2+), 1.74 eV for P on Ca (+), 3.58 eV for Ca on P (2+, spin 1/2), 1.96 eV for interstitial P (+), 2.50 eV for interstitial Al (+), 2.88 eV for Al on P (+, spin 1/2), 3.54 eV for the P₂ vacancy (+, spin 1/2) and 4.08 eV for Ca on P (+). Where a defect costs more at a greater charge, by these energies it never takes that charge with the Fermi level in the gap. Interstitial Al (3+) has 4 P at 2.37 to 2.52 Å and 1 Al at 2.81 Å.", "n-type limit: −0.21 eV, counted from the conduction-band bottom into the gap, and so inside the band. Only with the Fermi level there would the Al vacancy (3−) and Ca on Al (3−) cost nothing. By HSE06's edges that is too near the edge to tell whether n-type doping is hindered. This is with chemical potentials, counted from the elements at 0 K, of −1.98 eV for Ca, −1.23 eV for Al and −0.59 eV for P, in equilibrium with solid CaP from the Materials Project and solid Ca₃Al₂P₄ from the Materials Project.", "In that growth, with the Fermi level at the conduction-band bottom, the formation energies, in the order in which the acceptors would pin it, are 0.62 eV for the Al vacancy (3−), 0.62 eV for Ca on Al (3−), 1.09 eV for the P vacancy (4−, spin 1/2), 0.56 eV for the Ca vacancy (2−), 0.87 eV for the P vacancy (3−), 1.81 eV for P on Al (6−), 1.56 eV for P on Al (5−, spin 1/2), 1.99 eV for P on Ca (5−), 2.81 eV for P on Al (7−, spin 1/2), 1.23 eV for Al on Ca (3−), 1.69 eV for P on Al (4−, spin 1), 0.85 eV for the P vacancy (2−, spin 1/2), 0.51 eV for Ca on Al (−), 1.66 eV for P on Al (3−, spin 1/2), 1.97 eV for interstitial P (3−), 2.00 eV for P on Ca (3−), 3.50 eV for Al on P (5−, spin 1/2), 1.42 eV for the Al vacancy (2−, spin 1/2), 3.03 eV for Al on P (4−), 2.33 eV for interstitial Al (3−), 3.19 eV for the P₂ vacancy (4−), 1.73 eV for P on Al (2−), 2.97 eV for Al on P (3−, spin 1/2), 2.12 eV for P on Ca (2−, spin 1/2), 1.07 eV for the P vacancy (−), 3.28 eV for the P₂ vacancy (3−, spin 1/2), 3.61 eV for Ca on P (3−), 1.41 eV for Al on Ca (−), 2.84 eV for Al on P (2−, spin 1), 1.49 eV for the Ca vacancy (−, spin 1/2), 1.66 eV for P on Al (−, spin 1/2), 3.41 eV for the P₂ vacancy (2−), 1.75 eV for interstitial P (−), 2.09 eV for P on Ca (−), 2.48 eV for the Al vacancy (−), 2.71 eV for Al on P (−, spin 1/2), 2.81 eV for interstitial Al (−), 3.56 eV for the P₂ vacancy (−, spin 1/2) and 4.02 eV for Ca on P (−). Where a defect costs more at a greater charge, by these energies it never takes that charge with the Fermi level in the gap. Around the Al vacancy (3−), its 4 nearest P (at first 2.36 to 2.59 Å away) move about 0.15 Å outwards.", "The Al vacancy (+), the P vacancy (3+), the P vacancy (2+), the P₂ vacancy (6+), the P₂ vacancy (5+), interstitial P (2+), Ca on Al (+), Ca on P (5+), Ca on P (4+), Al on P (6+), Al on P (5+), P on Al (4+) and P on Al (3+) are left out, since each doesn't hold that charge here, and takes electrons from the valence band or from distant atoms. Interstitial P (2−), interstitial P (4−) and Ca on Al (2−) are left out, since each doesn't hold that charge here, and gives electrons to the conduction band or to distant atoms. Whether a defect holds a charge was tested only in PBEsol or r²SCAN, so a state that is left out might be held with the Fermi level between r²SCAN's band edge and HSE06's. Both limits lie beyond r²SCAN's own band edges, so such a state could pin the Fermi level sooner. A hole or an electron in a wide orbital that is made of a band's own states is taken to move with that band's edge from r²SCAN to HSE06. The formation energies above include that change, which is 0.13 eV for interstitial Al (2+, spin 1/2), 0.51 eV for Al on Ca (3+), 0.26 eV for Al on Ca (2+, spin 1/2), 0.51 eV for P on Ca (3+), 0.26 eV for P on Ca (2+, spin 1/2), 0.26 eV for the Ca vacancy (−, spin 1/2), 0.51 eV for the Al vacancy (−) and 0.26 eV for the Al vacancy (2−, spin 1/2).", "The remaining notes are on the crystal's structure and ground state.", "At its size, the gap in r²SCAN is typically 20 to 40% too narrow, by our tests, and can be under half the real one."]}, "run_times": {"this_property": ["Our DFT code, r²SCAN single point (26 atoms, 20 k-points): 8 s on 4 vCPUs (AMD EPYC).", "Our DFT code, HSE06 single point with band energies (26 atoms, 32 k-points, bands at 2 k-points): 3.2 min on 32 vCPUs (AMD EPYC).", "Our DFT code, r²SCAN single point with band energies (26 atoms, 63 k-points, bands at 4 k-points): 7 s on 16 vCPUs (AMD EPYC).", "Our DFT code, r²SCAN DFPT Γ-point phonons, permittivity and Born charges with their ground state (26 atoms, 48 k-points, 144-point k-mesh for the density and further k-points of its own for the field's response): 5.3 min on 16 vCPUs (AMD EPYC).", "pydefect, finite-size charge corrections, 299 runs: 2 to 4 s each on 4 vCPUs, summing to 12 min.", "Its runs, timed or not, include those on the perfect crystal, and any on an element, but not those behind its hull of competing phases."]}}